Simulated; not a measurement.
{"formula": "ZnIn2Te3S", "space_group": "P1", "property": "piezoelectric response", "method": {"name": "r²SCAN+rVV10, from the Berry phases and stresses of strained cells, the Born charges and the vibrations at Γ, at 0 K, with the response to a field in r²SCAN", "program": "dft", "known_error": "In our tests of r²SCAN on three crystals like wurtzite, d₃₃ was 2 to 20% from the measured one, and a soft crystal's coefficients, or those whose electrons' and atoms' parts largely cancel, can be much further off."}, "notes": ["The coefficients are the independent ones of one domain, in Voigt's notation, with x along a and y in the plane of a and b. e is for a held strain, and d for a free crystal. Both change sign in the inverted crystal.", "The values leave out spin–orbit coupling.", "The remaining notes are on the crystal's structure and ground state.", "The gap in r²SCAN+rVV10 is typically 20 to 30% too narrow, by our tests.", "With spin–orbit coupling a gap in r²SCAN+rVV10 is usually too narrow, so it needn't be nearer the real one than the gap without."], "caution": "Some of these results are doubtful; see the notes after them.", "structure": {"cell": {"a": 5.999, "b": 6.02, "c": 7.331, "alpha": 65.91, "beta": 65.92, "gamma": 89.04}, "sites": [["Zn", "1a", 0, 0, 0], ["In", "1a", 0.5282, 0.4681, 0.0057], ["In", "1a", 0.7731, 0.2366, 0.5255], ["Te", "1a", 0.1465, 0.055, 0.2764], ["Te", "1a", 0.3651, 0.8526, 0.7408], ["Te", "1a", 0.611, 0.6349, 0.2794], ["S", "1a", 0.9005, 0.3481, 0.7685]], "relaxed_in": "r²SCAN+rVV10", "starting_structure": "a calculated one from the Open Quantum Materials Database"}, "values": {"largest_longitudinal_e_C_per_m2": 0.24, "largest_longitudinal_d_pC_per_N": 5.9, "largest_shear_d_pC_per_N": 10.4, "size_of_hydrostatic_d_pC_per_N": 0.2, "largest_longitudinal_g_mV_m_per_N": 57.2, "largest_thickness_coupling_k2_percent": 0.8, "largest_shear_thickness_coupling_k2_percent": 1.3, "largest_clamped_film_e31f_C_per_m2": 0.2, "largest_harvesting_figure_GPa": 0.38, "e_C_per_m2": {"e11": 0.03, "e12": 0.0, "e13": 0.01, "e14": 0.12, "e15": 0.0, "e16": 0.02, "e21": -0.01, "e22": 0.05, "e23": 0.0, "e24": -0.1, "e25": 0.16, "e26": 0.0, "e31": 0.04, "e32": -0.03, "e33": -0.04, "e34": 0.01, "e35": 0.02, "e36": 0.17}, "d_pC_per_N": {"d11": 1.8, "d12": -1.2, "d13": -0.7, "d14": 5.1, "d15": -0.1, "d16": 0.7, "d21": -2.3, "d22": 3.0, "d23": -0.6, "d24": -4.4, "d25": 7.0, "d26": 0.0, "d31": 2.9, "d32": -0.7, "d33": -2.1, "d34": 1.0, "d35": 0.7, "d36": 6.4}}, "ground_state": {"method": "r²SCAN+rVV10", "program": "dft", "energy_above_hull_meV_per_atom": 42, "magnetic_order": "none"}, "notes_on_the_results": {"notes": ["Elastic constants, with the atoms free and no field: C₁₁ = 47.8, C₁₂ = 28.4, C₁₃ = 25.8, C₂₂ = 49.2, C₂₃ = 25.8, C₃₃ = 47.3, C₄₄ = 25.0, C₅₅ = 24.6 and C₆₆ = 27.8 GPa, among others.", "The longitudinal e is largest in size along (x, y, z) = (0.44, −0.69, 0.57), at −0.24 C/m². Of that, +0.51 comes from the electrons with the atoms held, and −0.75 from the atoms' shifts.", "A plate's most nearly longitudinal thickness vibration has a coupling k² of up to 0.8%, with the plate's normal along (x, y, z) = (0.30, −0.74, 0.60). Along it, the static permittivity with the cell held is 11.4, and the stiffness against stretching is 61 GPa. A shear thickness vibration's k² is up to 1.3%, with the normal along (x, y, z) = (−0.58, 0.81, 0.00). Its motion is along (x, y, z) = (0.19, 0.14, 0.97), with an e of 0.18 C/m² in size and a stiffness at zero field of 25.5 GPa. The static permittivity along that normal is 11.3.", "In a film that its substrate holds in the plane, the transverse coefficient e₃₁,f, which is the charge on its faces for a stretch in the plane, is up to 0.20 C/m² in size, with the film's normal along (x, y, z) = (0.00, −0.08, 1.00). With that normal, e₃₁,f is +0.20 C/m² for a stretch along (x, y, z) = (0.78, 0.62, 0.05), against −0.15 for one across that. Of the +0.20, −0.49 comes from the electrons with the atoms held, and +0.69 from the atoms' shifts. The harvesting figure e₃₁,f²/ε is up to 0.38 GPa, with the normal along (x, y, z) = (0.11, 0.98, −0.13), where the film's relative permittivity is 11.3.", "In size, the largest longitudinal d is 5.9 pC/N, along (x, y, z) = (0.34, −0.77, 0.55). The largest voltage coefficient g of a plate with electrodes on its faces, which is d over the free crystal's permittivity, both along its normal, is 57.2 mV m/N, along (x, y, z) = (0.34, −0.77, 0.54). The largest shear coefficient of any cut is 10.4 pC/N in size, with the field along (x, y, z) = (−0.63, 0.78, 0.00), and the shear in a plane that contains the field. The hydrostatic coefficient, which is the polarisation that an equal pressure on all sides gives, is 0.2 pC/N in size.", "A run warned that its k-mesh is coarse for the Berry phase, since the states at two neighbouring points overlap by only 0.80. So e and the figures that follow from it may be off, by an amount that we haven't tested."]}, "run_times": {"this_property": ["r²SCAN+rVV10 finite-difference Γ-point phonons with their ground state (7 atoms, 150 k-points): 3.5 min on 16 vCPUs (Intel Xeon).", "r²SCAN DFPT permittivity and Born charges with their ground state (7 atoms, 150 k-points, 448-point k-mesh for the density and further k-points of its own for the field's response): 2.1 min on 16 vCPUs (AMD EPYC).", "r²SCAN+rVV10 single point with Berry-phase polarisation, 13 runs (7 atoms, 180 k-points): 10 to 29 s each on 16 vCPUs, summing to 3.7 min.", "Together these used 2.5 vCPU-hours."]}}